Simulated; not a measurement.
{"formula": "Cd2ZnSe2S", "space_group": "Cmc2_1", "property": "band gap under pressure", "method": {"name": "r²SCAN+rVV10, from cells of slightly less and more volume with the shape and atoms relaxed, at 0 K", "program": "dft", "known_error": "In our tests of r²SCAN on nine mostly stiff crystals without moments, the gap's dE/d ln V was on average 1.0 eV from the measured one and its dE/dP 7 meV per GPa, though a soft crystal's error per GPa can be many times that."}, "notes": ["The remaining notes are on the crystal's structure and ground state.", "The gap in r²SCAN+rVV10 is typically 20 to 30% too narrow, by our tests."], "structure": {"cell": {"a": 12.505, "b": 7.166, "c": 6.708}, "sites": [["Cd", "8b", 0.1588, 0.1754, 0], ["Zn", "4a", 0, 0.3515, 0.4833], ["Se", "8b", 0.1557, 0.1793, 0.6059], ["S", "4a", 0, 0.3563, 0.1348]], "relaxed_in": "r²SCAN+rVV10", "starting_structure": "a calculated one from the Alexandria database"}, "values": {"gap_slope_with_pressure_meV_per_GPa": 47.2, "gap_slope_with_log_volume_eV": -2.91, "least_direct_gap_slope_with_log_volume_eV": -2.91, "hydrostatic_bulk_modulus_GPa": 61.6}, "ground_state": {"method": "r²SCAN+rVV10", "program": "dft", "energy_above_hull_meV_per_atom": 22, "band_gap_eV": 1.47, "magnetic_order": "none"}, "notes_on_the_results": {"notes": ["With 2% less and more volume (steps of 0.02 in ln V), and the shape and atoms relaxed, the pressure changes by +1.29 and −1.18 GPa, which is a bulk modulus of 61.6 GPa. Each 1% of volume changes a by 0.33%, b by 0.34% and c by 0.33%.", "The r²SCAN+rVV10 gap changes by +58 meV when squeezed and by −58 meV when stretched, so dE/d ln V is −2.91 eV and dE/dP is 47.2 meV per GPa.", "The gap stays direct, so the least direct gap has nearly the same slope."]}, "run_times": {"this_property": ["r²SCAN+rVV10 relaxation in a fixed cell, 6 runs (12 atoms, 128 k-points): from 15 s (2 steps) to 34 s (4 steps) on 16 vCPUs (AMD EPYC), summing to 2.4 min.", "r²SCAN+rVV10 single point with band energies, 3 runs (12 atoms, 36 k-points, bands at 39 k-points): 12 to 16 s each on 16 vCPUs (AMD EPYC), summing to 40 s.", "Together these used 49 vCPU-minutes."]}}